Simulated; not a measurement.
{"formula": "LaAl3(BO3)4", "space_group": "R32", "property": "Bader charges", "method": {"name": "r²SCAN, with Bader's analysis of the density", "program": "our DFT code", "known_error": "In our tests on over 100 crystals, our DFT code's and VASP's mean charges of an element differed by 0.01 e in the median, and by about 0.3 e at most, in perchlorates, where our DFT code's match a calculation with all the electrons."}, "notes": ["Sites are numbered by element in the order of the structure's list, and are given only where an element's atoms differ by 0.05 e or more.", "A Bader charge is not an oxidation state: in a salt it's usually smaller, and in an alloy it also counts how the atoms share the space.", "Our own script averages the atoms' charges, and gives any maximum of the density on a bond between two like atoms of a non-metal or metalloid to those atoms.", "The remaining notes are on the crystal's structure and ground state.", "The gap in r²SCAN is typically 20 to 30% too narrow, by our tests."], "structure": {"cell": {"a": 9.366, "c": 7.357}, "sites": [["La", "3a", 0, 0, 0], ["Al", "9d", 0.5567, 0, 0], ["B", "3b", 0, 0, 0.5], ["B", "9e", 0.4402, 0, 0.5], ["O", "9e", 0.589, 0, 0.5], ["O", "9e", 0.8514, 0, 0.5], ["O", "18f", 0.0345, 0.2225, 0.195]], "relaxed_in": "r²SCAN", "starting_structure": "a calculated one from the Alexandria database"}, "values": {"mean_charges_e": {"La": 2.23, "Al": 2.61, "B": 2.43, "O": -1.65}, "charges_of_unlike_sites_e": {"O1": -1.67, "O2": -1.68, "O3": -1.62}, "mean_basin_volumes_Å3": {"La": 17.0, "Al": 3.2, "B": 1.4, "O": 12.8}}, "ground_state": {"method": "r²SCAN", "program": "our DFT code", "energy_above_hull_meV_per_atom": 0, "magnetic_order": "none"}, "run_times": {"this_property": ["Our DFT code, r²SCAN single point with Bader charges (20 atoms, 208 k-points): 28 s on 4 vCPUs (AMD EPYC)."]}}